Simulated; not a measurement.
{"formula": "Cs2VBr5", "space_group": "I4mm", "property": "refractive index and optical absorption", "method": {"name": "r²SCAN+U+rVV10 by independent particles, moved to HSE06's gap, without excitons, local fields, phonons or spin–orbit coupling", "program": "dft", "known_error": "We have no test on magnets, and in our tests on 54 other crystals with direct gaps over 1.2 eV, it missed the refractive index measured below the gap by 3% on average."}, "notes": ["In a magnet one shift for all transitions is crude, and those within an ion's own shell, which colour many such crystals, are missing.", "The onsets share the error of HSE06's gap. In our tests on 44 magnetic insulators of 3d metals, HSE06 missed the measured gap, mostly an edge of absorption, by 0.7 eV on average, and was usually too wide.", "Coordinates of k are in the reciprocal axes of the conventional cell.", "The remaining notes are on the crystal's structure and ground state.", "In our tests on five chlorides and bromides, the gap in r²SCAN with a U was up to 1.5 eV too narrow.", "r²SCAN+U+rVV10 can choose the wrong magnetic order, or give one to a crystal that really has none."], "caution": "Some of these results are doubtful; see the notes after them.", "structure": {"cell": {"a": 7.824, "c": 9.928}, "sites": [["Cs", "4b", 0, 0.5, 0], ["V", "2a", 0, 0, 0.2072], ["Br", "2a", 0, 0, 0.9672], ["Br", "8c", 0.224, 0.224, 0.2525]], "relaxed_in": "r²SCAN+U+rVV10 (U = 1 eV on V)", "starting_structure": "a calculated one from the Alexandria database"}, "values": {"refractive_index_at_long_wavelengths": 1.77, "electronic_permittivity": 3.12, "refractive_index_at_589_nm": 1.82, "refractive_index_at_589_nm_by_polarisation": {"across c": 1.82, "along c": 1.8}, "birefringence_at_long_wavelengths": 0.029, "birefringence_at_589_nm": 0.03, "abbe_number": null, "onset_of_direct_absorption_at_1_per_μm_eV": 2.87, "onset_above_band_gap_eV": 0.27, "onset_of_direct_absorption_at_10_per_μm_eV": 4.12, "direct_absorption_at_589_nm_per_μm": 0, "efficiency_of_an_ideal_solar_cell_0.5_μm_thick_by_direct_absorption_percent": 4.0}, "ground_state": {"method": "r²SCAN+U+rVV10", "program": "dft", "energy_above_hull_meV_per_atom": 66, "magnetic_order": "ferromagnetic", "kind_of_order_is_decided_in_this_method": false}, "notes_on_the_results": {"notes": ["Every transition is moved up by 1.23 eV, which makes the least direct gap 2.66 eV, as in HSE06. The band gap in HSE06 is 2.60 eV, and without phonons nothing is absorbed between the two.", "The transition across r²SCAN+U+rVV10's least direct gap, at a point near k = (0.34, 0, 0), is forbidden or nearly so: its Kane energy 2|p|²/m is under 0.01 eV. No transition at that point up to 3.0 eV higher has a mean Kane energy of 1 eV.", "Some polarisation reaches 1 per μm at 2.86 eV, but from 2.97 to 3.23 eV none does, and only at 3.33 eV do they all. In between, the strongest absorption falls back to 0.03 per μm, at 3.17 eV.", "Up to 10 eV, the mean ε₂, smoothed by 0.1 eV, has peaks of 0.88 at 4.4 eV, 2.1 at 6.3 eV, 1.8 at 6.8 eV and 3.3 at 8.9 eV.", "The mean index rises by 0.0465 from 656 to 486 nm, for an Abbe number of 17.6, which doesn't count, since the crystal absorbs at or near those wavelengths.", "Sunlight (AM1.5G) offers 5.0 mA/cm² above the band gap of 2.60 eV, of which a film 500 nm thick on a mirror, with no reflection at its front, absorbs 1.9 by direct transitions. With only the radiative loss of a perfect absorber with that gap, a film's efficiency would be 4.0%.", "The order of its spins splits polarisations that the given structure makes alike, so the spread of the onsets is unsure, and the birefringence may owe something to that order.", "A weaker band lies below the main absorption, and the onset at 1 per μm may be either's.", "The remaining notes are on the crystal's structure and ground state.", "The magnetic order is undecided, since the lowest states are too close to rank with confidence. The spins lie 7.4 Å or more apart and hardly couple, so they would be paramagnetic at all but the lowest temperatures.", "The gap depends on the order: in r²SCAN+U+rVV10 and on the same k-points, another state, with opposed spins and no net moment, has a gap that is 0.07 eV wider."]}, "run_times": {"this_property": ["HSE06 single point with band energies (8 atoms, 3×3×3 k-mesh, bands at 6 k-points, spin-polarised): 26 s on 16 vCPUs (Intel Xeon).", "r²SCAN+U+rVV10 single point with independent-particle optics (8 atoms, 128 k-points, 91 bands, k·p interpolation between the k-points, spin-polarised): 2.9 min on 4 vCPUs (Intel Xeon).", "r²SCAN+U+rVV10 single point with independent-particle optics (8 atoms, 128 k-points, 1 k-point for the optics, 20 empty bands, spin-polarised): 55 s on 16 vCPUs (Intel Xeon).", "Together these used 33 vCPU-minutes."]}}